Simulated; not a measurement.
{"formula": "RuAs2", "space_group": "Pnnm", "property": "relaxed structure and ground state", "method": {"name": "BLYP", "program": "dft", "in_general": "The crystal is relaxed with density functional theory in a plane-wave PAW code, using BLYP, a GGA functional, with spin. DFT starts from a learned potential's guess (PET-MAD or PET-OMat) where that lies near the starting structure, and from the starting structure too where the guess goes far. A few collinear magnetic orders are tried wherever a moment survives, and the relaxation keeps the starting symmetry unless such an order lowers it. All this is at 0 K, for perfectly ordered crystals, without zero-point energy, spin–orbit coupling, a Hubbard U or long-range dispersion forces."}, "values": {"volume_Å3_per_atom": 18.27, "density_g_per_cm3": 7.6, "formation_energy_eV_per_atom": -0.239, "band_gap_eV": 0.42, "least_direct_gap_eV": 0.7, "magnetic_order": "none"}, "structure": {"cell": {"a": 5.556, "b": 6.351, "c": 3.106}, "sites": [["Ru", "2a", 0, 0, 0], ["As", "4g", 0.1727, 0.3667, 0]], "relaxed_in": "BLYP", "starting_structure": "a measured one from the Crystallography Open Database", "before_relaxation": {"space_group": "Pnnm", "cell": {"a": 5.428, "b": 6.183, "c": 2.968}, "sites": [["Ru", "2a", 0, 0, 0], ["As", "4g", 0.17, 0.3666, 0]]}}, "measured": ["Measured at an unlisted temperature: a = 5.428 Å, b = 6.183 Å and c = 2.968 Å (Acta Chemica Scandinavica A 31, 253, 1977; COD 9009914). The relaxed volume is 10.0% larger. In the measured cell, the relaxed fractional coordinates put every atom within 0.02 Å of its measured place."], "notes_on_the_results": {"notes": ["Relaxed RuAs₂: space group Pnnm, 6 atoms in the primitive cell, 18.27 Å³ per atom, 7.60 g/cm³", "Neighbours: Ru has 6 As (2 at 2.52 and 4 at 2.54 Å) and 2 Ru at 3.11 Å [RuAs₆ octahedron, angles 75 to 105°]. As has 3 Ru (1 at 2.52 and 2 at 2.54 Å) and 1 As at 2.56 Å.", "Formation energy: −0.239 eV per atom, from hcp Ru (space group P6_3/mmc) and grey As (space group R-3m).", "Magnetism: no moments survive from a start with parallel spins.", "Band gap (BLYP): 0.42 eV, indirect, from a point near k = (0.5, 0.5, 0.16) to a point near k = (0, 0, 0.25). The least direct gap is 0.70 eV, at a point near k = (0, 0.27, 0.26). Here k is in the reciprocal axes of the conventional cell."]}, "run_times": {"this_calculation": ["BLYP single point, 3 runs (6 atoms): from 4 s (90 k-points, spin-polarised) to 7 s (360 k-points) on 4 vCPUs (AMD EPYC), summing to 16 s.", "BLYP relaxation (6 atoms, 168 k-points, 7 steps): 7 s on 4 vCPUs (AMD EPYC).", "BLYP single point with band energies, 5 runs (6 atoms, 216 k-points): from 4 s (bands at 37 k-points) to 8 s (bands at 212 k-points) on 4 vCPUs (AMD EPYC), summing to 28 s.", "Together these used 3.4 vCPU-minutes."]}}